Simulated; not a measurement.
{"formula": "NiPd5Zn6", "space_group": "Cmmm", "property": "plasma frequency and Fermi velocity", "method": {"name": "r²SCAN", "program": "The DFT code and BoltzTraP2 26.3.1", "known_error": "In our tests on 28 metals, its plasma frequencies missed the measured ones by 13% in the median and were mostly too high, most of all in the magnets Fe and FeSn, at 1.7 and 2.6 times the measured."}, "notes": ["BoltzTraP2 interpolated the bands from 1463 irreducible k-points. The sums over the Fermi surface are at 300 K, without spin–orbit coupling. The plasma frequency is Drude's, unscreened. All electrons are taken to have one mean free path λ, which isn't calculated. Correlations that make electrons heavier are left out."], "structure": {"cell": {"a": 4.04, "b": 12.128, "c": 6.642}, "sites": [["Ni", "2a", 0, 0, 0], ["Pd", "2d", 0, 0, 0.5], ["Pd", "4i", 0, 0.3358, 0], ["Pd", "4j", 0, 0.3327, 0.5], ["Zn", "4l", 0, 0.5, 0.2439], ["Zn", "8n", 0, 0.1635, 0.2454]], "relaxed_in": "r²SCAN", "starting_structure": "a calculated one from the Alexandria database"}, "values": {"plasma_frequency_eV": 6.85, "rms_fermi_velocity_1e5_m_per_s": 10.5, "resistivity_times_mean_free_path_1e-16_ohm_m2": 11.5, "lowest_plasma_frequency_eV": 5.79, "highest_plasma_frequency_eV": 8.47, "resistivity_times_mean_free_path_along_best_axis_1e-16_ohm_m2": 7.62, "resistivity_times_mean_free_path_along_worst_axis_1e-16_ohm_m2": 15.4}, "ground_state": {"method": "r²SCAN", "program": "dft", "energy_above_hull_meV_per_atom": 17, "magnetic_order": "none"}, "notes_on_the_results": {"notes": ["The plasma frequency is 8.47 eV along c, 5.96 along b and 5.79 along a, with a root mean square of 6.85. On their own k-mesh, these sums have 0.22 states per eV and atom at the Fermi level.", "The resistivity times λ is 7.62 × 10⁻¹⁶ Ω m² along c, 15.3 along b and 15.4 along a, with a harmonic mean of 11.5."]}, "run_times": {"this_property": ["r²SCAN single point with band energies, 8 runs (12 atoms, 300 k-points): from 12 s (bands at 88 k-points) to 25 s (bands at 732 k-points) on 16 vCPUs (AMD EPYC), summing to 2.6 min.", "BoltzTraP2, band interpolation and Boltzmann transport, 4 runs (12 atoms, 6 bands): from 9 s (88 irreducible k-points) to 18 s (1,463 irreducible k-points) on 4 vCPUs (AMD EPYC), summing to 52 s.", "Together these used 45 vCPU-minutes."]}}